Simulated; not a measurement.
{"formula": "Ca3SbAs", "space_group": "Pmmn", "property": "lattice thermal conductivity", "of": {"temperature_K": 300}, "method": {"name": "harmonic phonons by finite displacements in r²SCAN+rVV10", "program": "Our DFT code for the forces and phonopy 4.13 for the interpolation, with our own scripts for the force constants and sums", "known_error": "In our tests of r²SCAN, 11 of 136 crystals with a measured structure had an imaginary mode, and in 7 crystals whose lowest mode was at 20i to 73i cm⁻¹, VASP's lay within 9 cm⁻¹ of it."}, "notes": ["The values leave out spin–orbit coupling.", "The remaining notes are on the crystal's structure and ground state.", "Without spin–orbit coupling, a narrow gap in r²SCAN+rVV10 of a compound of Sb, Te, Hg or Tl can be too wide as well as too narrow."], "caution": "Some of these results are doubtful; see the notes after them.", "structure": {"origin_choice": 2, "cell": {"a": 4.525, "b": 7.194, "c": 9.097}, "sites": [["Ca", "2a", 0.25, 0.25, 0.0707], ["Ca", "4e", 0.25, 0.0124, 0.6632], ["Sb", "2b", 0.25, 0.75, 0.1505], ["As", "2a", 0.25, 0.25, 0.3941]], "relaxed_in": "r²SCAN+rVV10", "starting_structure": "a calculated one from the Alexandria database"}, "values": {"conductivity_W_per_m_K": null}, "ground_state": {"method": "r²SCAN+rVV10", "program": "our DFT code", "energy_above_hull_meV_per_atom": 6, "magnetic_order": "none"}, "notes_on_the_results": {"notes": ["No conductivity was calculated, since the Boltzmann equation needs every phonon to be real.", "There are imaginary modes at 2 of the 8 wavevectors that were calculated. The lowest calculated mode is 17i cm⁻¹ at Γ. It has 79% of its kinetic energy on Ca and 21% on Sb, and moves the atoms mostly along b. Ca moves furthest. So the crystal would probably distort at 0 K, unless zero-point motion prevents it. Heat can make such a structure stable, which harmonic phonons can't show."]}, "run_times": {"this_property": ["Our DFT code, r²SCAN+rVV10 single point (10 atoms, 96 k-points): 18 s on 4 vCPUs (AMD EPYC).", "Our DFT code, r²SCAN+rVV10 single point, 43 runs: from 9 s (10 atoms, 96 k-points) to 41 s (20 atoms, 48 k-points) on 16 vCPUs (AMD EPYC), summing to 16 min.", "Our DFT code, r²SCAN DFPT permittivity and Born charges with their ground state (10 atoms, 90 k-points, further k-points of its own for the field's response): 42 s on 16 vCPUs (AMD EPYC).", "phonopy, phonon spectrum and thermal properties from given force constants (10 atoms): 3 s on 4 vCPUs (AMD EPYC).", "phonopy, phonon density of states from given force constants (10 atoms): 2 s on 4 vCPUs (AMD EPYC).", "Together these used 4.5 vCPU-hours."]}}